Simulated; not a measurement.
{"formula": "FeRh6B3", "space_group": "Cm", "property": "orbital make-up of the electronic states", "method": {"name": "r²SCAN, with Löwdin's projections of the states", "program": "our DFT code", "known_error": "In our tests on 61 crystals, our DFT code and VASP agreed within 0.05 eV on a centre and 1 point on a share nine times in ten, but another choice of orbitals often changes a share by 10 to 60% of itself, and typically moves a centre by 0.1 eV, or by 0.3 for an early metal's d and 0.7 for a metal's p."}, "notes": ["Our DFT code projects the states on free atoms' orbitals, made orthogonal by Löwdin's method, and our own script averages over energy, so counts and shares are approximate.", "A shell's centre is the mean energy of the middle 80% of its filled states, over all its element's atoms, and its marks are the means around their 10% and 90% points. Its count includes its share of the bonds, so a formally empty shell has one too.", "Energies are from the Fermi level, and states are counted down to −12 eV, or −17 for B 2p. A shell may have gaps between its marks, so its centre is a mean and needn't be a level. Weight in a distant band can pull a mark far out, and the centre too.", "Densities of states are of both spins, and are converged to about 5%, except beside narrow peaks and in dips. Those at the Fermi level are averaged over about 0.1 eV, so beside a steep edge they take in its tail.", "The rest of the states lies in shells that aren't named, such as most elements' outer s, or in no orbital, as between the atoms. Most metals' empty p shells aren't projected on, so their neighbours' counts and shares take in part of that weight.", "The remaining notes are on the crystal's structure and ground state.", "r²SCAN puts the magnetic metals Cr, Fe and Co too low in energy beside many of their compounds, so one that has been made can seem unstable, most of all where that element is among its competing phases.", "r²SCAN can give a metal moments that are too large, or that the real one lacks, and can choose the wrong order."], "structure": {"cell": {"a": 12.899, "b": 7.45, "c": 4.749, "beta": 90.16}, "sites": [["Fe", "4b", 0, 0.1782, 0], ["Rh", "2a", 0.061, 0, 0.4881], ["Rh", "2a", 0.1763, 0, 0.9716], ["Rh", "2a", 0.2714, 0, 0.4767], ["Rh", "2a", 0.3973, 0, 0.0049], ["Rh", "2a", 0.6016, 0, 0.8228], ["Rh", "2a", 0.8585, 0, 0.2965], ["Rh", "4b", 0.1656, 0.3124, 0.3073], ["Rh", "4b", 0.2941, 0.312, 0.8212], ["Rh", "4b", 0.4604, 0.1909, 0.494], ["B", "2a", 0.5396, 0, 0.2299], ["B", "2a", 0.9117, 0, 0.7085], ["B", "4b", 0.1369, 0.2221, 0.7115], ["B", "4b", 0.3254, 0.2146, 0.2269]], "relaxed_in": "r²SCAN", "starting_structure": "a calculated one from the Materials Project"}, "values": {"filled_shells": {"Fe 3d": {"electrons_per_atom": 6.5, "centre_eV": -3.49, "lower_mark_eV": -5.5, "upper_mark_eV": -1.0}, "Rh 4d": {"electrons_per_atom": 8.2, "centre_eV": -3.12, "lower_mark_eV": -6.0, "upper_mark_eV": -0.7}, "B 2p": {"electrons_per_atom": 2.4, "centre_eV": -4.84, "lower_mark_eV": -6.7, "upper_mark_eV": -2.0}}, "states_at_the_fermi_level_per_eV_per_atom": 0.68, "mean_states_per_eV_per_atom_in_ranges_from_the_fermi_level": {"−1.5 to 0 eV": 0.92, "−0.3 to 0 eV": 0.77, "0 to 0.3 eV": 0.72, "0 to 1.5 eV": 0.59}, "shares_at_the_fermi_level_percent": {"Rh 4d": 77, "Fe 3d": 10, "B 2p": 6, "the rest": 7}, "states_at_the_fermi_level_per_eV_per_atom_of_its_element": {"Fe 3d": 0.68, "Rh 4d": 0.88, "B 2p": 0.13}}, "ground_state": {"method": "r²SCAN", "program": "our DFT code", "energy_above_hull_meV_per_atom": 40, "magnetic_order": "ferromagnetic"}, "notes_on_the_results": {"notes": ["Within 1.5 eV of the Fermi level the density of states, per eV and atom and averaged over about 0.1 eV, is highest (1.05) at −0.80 eV. Within 1.5 eV of the Fermi level it is lowest (0.44) at the upper end of that range."]}, "run_times": {"this_property": ["Our DFT code, r²SCAN single point with density of states (20 atoms, 288 k-points, 1,400-point k-mesh for the density of states, spin-polarised): 9.6 min on 16 vCPUs (Intel Xeon)."]}}